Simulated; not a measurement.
{"formula": "Sr3N2", "space_group": "C2/m", "property": "spin–orbit splittings at the band edges", "method": {"name": "r²SCAN with spin–orbit coupling", "program": "dft", "known_error": "In our tests on 11 semiconductors with no atom heavier than tellurium, r²SCAN's split-off energies were typically 5% under the measured ones (in Carrier and Wei, arXiv:cond-mat/0403409), while its gaps are usually too narrow, and its spin splittings have had only one test against measurement (Sakano et al., arXiv:1205.3005)."}, "notes": ["The bands, and so the gap, were made self-consistent with spin–orbit coupling, with no atom moved.", "The crystal has an inversion, which with time reversal keeps every level twofold, so no band's spins are split.", "Coordinates of k are in the reciprocal axes of the conventional cell.", "The remaining notes are on the crystal's structure and ground state.", "The gap in r²SCAN is typically 20 to 30% too narrow, by our tests."], "structure": {"cell": {"a": 15.897, "b": 4.059, "c": 10.064, "beta": 100.67}, "sites": [["Sr", "2a", 0, 0, 0], ["Sr", "4i", 0.0273, 0, 0.658], ["Sr", "4i", 0.2913, 0, 0.3815], ["Sr", "4i", 0.3277, 0, 0.0385], ["Sr", "4i", 0.3717, 0, 0.7262], ["N", "4i", 0.1419, 0, 0.4881], ["N", "4i", 0.1802, 0, 0.128], ["N", "4i", 0.4704, 0, 0.1899]], "relaxed_in": "r²SCAN", "starting_structure": "a guess, made by putting other elements into another crystal's structure, and relaxing or resizing it with learned potentials"}, "values": {"r²SCAN_gap_without_the_coupling_eV": 1.14, "r²SCAN_gap_with_the_coupling_eV": 1.14, "valence_top_at": "zone-boundary point k = (1, 0, 0)", "conduction_bottom_at": "Γ", "valence_spin_splitting_meV": 0, "valence_spin_splitting_coefficient_α_eV_Å": 0, "conduction_spin_splitting_meV": 0, "conduction_spin_splitting_coefficient_α_eV_Å": 0}, "ground_state": {"method": "r²SCAN", "program": "dft", "energy_above_hull_meV_per_atom": 56, "magnetic_order": "none"}, "notes_on_the_results": {"notes": ["Without the coupling, neither edge is a threefold level that lies clear of the other bands, so no split-off energy is given.", "The remaining notes are on the crystal's structure and ground state.", "Another structure of this formula, one from the Materials Project in space group Ia-3, lies 35 meV per atom below the crystal."]}, "run_times": {"this_property": ["r²SCAN+SOC single point with band energies (15 atoms, 36 k-points, with a search for the band edges over many further k-points): 28 s on 16 vCPUs (Intel Xeon)."]}}